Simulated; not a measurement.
{"formula": "MgCd4Se5", "space_group": "I-4", "property": "self-trapping of a carrier as a small polaron", "of": {"carrier": "electron"}, "method": {"name": "r²SCAN+rVV10 supercell at one k-point, searched from several distortions in PBEsol, with the carrier's self-interaction avoided by taking its energy from an orbital of the distorted, neutral cell and its forces from a run with a twentieth of it", "program": "VASP 6.6.1, with our DFT code for the permittivities", "known_error": "In 34 cases in oxides and halides, of which only three were free holes, it agreed with measurement on whether a carrier traps itself."}, "notes": ["A starting distortion around a single atom was calculated for Cd, and for no other element.", "The remaining notes are on the crystal's structure and ground state.", "The gap in r²SCAN+rVV10 is typically 20 to 30% too narrow, by our tests."], "values": {"trapping_energy_eV": 0.0}, "structure": {"cell": {"a": 9.589, "c": 6.065}, "sites": [["Mg", "2a", 0, 0, 0], ["Cd", "8g", 0.1003, 0.2984, 0.5008], ["Se", "2c", 0, 0.5, 0.25], ["Se", "8g", 0.0973, 0.8044, 0.757]], "relaxed_in": "r²SCAN+rVV10", "starting_structure": "a calculated one, made by putting other elements into a structure from the Materials Project or the Crystallography Open Database and relaxing it with the learned potential PET-OMat"}, "ground_state": {"method": "r²SCAN+rVV10", "program": "our DFT code", "energy_above_hull_meV_per_atom": 6, "magnetic_order": "none"}, "notes_on_the_results": {"notes": ["The supercell has 50 atoms, and its images lie 9.6 Å apart. In that cell, at one mean-value k-point, away from Γ, VASP relaxed two starting distortions with PBEsol, in which none bound the electron, and then the likeliest of them with r²SCAN+rVV10. In r²SCAN+rVV10, at that k-point, the undistorted cell's lowest empty orbital is 58% on Se and 39% on Cd, counting only what lies within spheres about the atoms, which would miss much of it if it is s-like.", "No self-trapped electron was found. From the likeliest starting structure it spread too far to count as localised in both functionals, even when the forces that it exerts on the atoms were artificially increased. So the trapping energy is given as 0. A large polaron, wider than the cell, isn't ruled out."]}, "run_times": {"this_property": ["Our DFT code, r²SCAN single point, 2 runs (10 atoms): 7 s (32 k-points) and 14 s (160 k-points) on 4 vCPUs (AMD EPYC).", "Our DFT code, r²SCAN single point with band energies, 2 runs (10 atoms, 32 k-points): 7 s (bands at 3 k-points) and 23 s (bands at 45 k-points) on 4 vCPUs (AMD EPYC).", "Our DFT code, r²SCAN DFPT Γ-point phonons, permittivity and Born charges with their ground state (10 atoms, 48 k-points, 192-point k-mesh for the density and further k-points of its own for the field's response): 6.6 min on 4 vCPUs (Intel Xeon Platinum 8488C)."]}}